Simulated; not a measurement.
{"formula": "La2PdPt3Ga2", "space_group": "P3m1", "property": "plasma frequency and Fermi velocity", "method": {"name": "r²SCAN", "program": "The DFT code and BoltzTraP2 26.3.1", "known_error": "In our tests on 28 metals, its plasma frequencies missed the measured ones by 13% in the median and were mostly too high, most of all in the magnets Fe and FeSn, at 1.7 and 2.6 times the measured."}, "notes": ["BoltzTraP2 interpolated the bands from 414 irreducible k-points. The sums over the Fermi surface are at 300 K, without spin–orbit coupling. The plasma frequency is Drude's, unscreened. All electrons are taken to have one mean free path λ, which isn't calculated. Correlations that make electrons heavier are left out."], "values": {"plasma_frequency_eV": 4.62, "rms_fermi_velocity_1e5_m_per_s": 6.22, "resistivity_times_mean_free_path_1e-16_ohm_m2": 15.4, "lowest_plasma_frequency_eV": 3.7, "highest_plasma_frequency_eV": 5.02, "resistivity_times_mean_free_path_along_best_axis_1e-16_ohm_m2": 13.3, "resistivity_times_mean_free_path_along_worst_axis_1e-16_ohm_m2": 22.7}, "structure": {"cell": {"a": 4.403, "c": 9.871}, "sites": [["La", "1a", 0, 0, 0], ["La", "1b", "1/3", "2/3", 0.4946], ["Pd", "1a", 0, 0, 0.6801], ["Pt", "1a", 0, 0, 0.3221], ["Pt", "1b", "1/3", "2/3", 0.182], ["Pt", "1b", "1/3", "2/3", 0.8079], ["Ga", "1c", "2/3", "1/3", 0.248], ["Ga", "1c", "2/3", "1/3", 0.7549]], "relaxed_in": "r²SCAN", "starting_structure": "a calculated one from the Open Quantum Materials Database"}, "ground_state": {"method": "r²SCAN", "program": "dft", "energy_above_hull_meV_per_atom": 39, "magnetic_order": "none"}, "notes_on_the_results": {"notes": ["The plasma frequency is 5.02 eV in the ab plane and 3.70 along c, with a root mean square of 4.62. On their own k-mesh, these sums have 0.44 states per eV and atom at the Fermi level.", "The resistivity times λ is 13.3 × 10⁻¹⁶ Ω m² in the ab plane and 22.7 along c, with a harmonic mean of 15.4."]}, "run_times": {"this_property": ["r²SCAN single point with band energies (8 atoms, 300 k-points, bands at 60 k-points): 36 s on 4 vCPUs (Intel Xeon).", "r²SCAN single point with band energies, 4 runs (8 atoms, 300 k-points): from 22 s (bands at 165 k-points) to 55 s (bands at 320 k-points) on 16 vCPUs (Intel Xeon), summing to 2.4 min.", "BoltzTraP2, band interpolation and Boltzmann transport, 3 runs (8 atoms): from 7 s (5 bands, 60 irreducible k-points) to 8 s (5 bands, 414 irreducible k-points) on 4 vCPUs (AMD EPYC), summing to 22 s.", "Together these used 43 vCPU-minutes."]}}